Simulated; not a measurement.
{"material": "amorphous Ta₂O₅", "defect": "Sn in place of Ta", "method": "These results are calculated by density functional theory, in the hybrid HSE06 unless a key names another functional. The film is modelled by 6 periodic cells, with no surface, which were chosen from 8 for a low energy and a wide gap. First the learned potential PET-MAD-S 1.6 quenched them from the melt at about 70 K/ps, with springs to keep hot anions from pairing. r²SCAN then aged each by keeping whichever of over 100 local disturbances lowered it, and r²SCAN+rVV10 relaxed it to zero stress. Plain r²SCAN then relaxed its atoms once more. Each site is a random Ta atom of a cell. The film only relaxes about the defect, and isn't melted or annealed with it, so an impurity that was there during growth may be bonded otherwise. Our plane-wave PAW DFT code relaxed each charge at fixed volume and spin, first in r²SCAN (500 eV) from distorted starts and from the neighbouring charges' structures, and then in HSE06 (450 eV) from the best of those, at Γ. Spin–orbit coupling and zero-point motion are left out. Charged cells have Kumagai and Oba's correction, and vertical levels that of Gake et al., both in our own code, with the film's dielectric constants from perturbation theory in r²SCAN, at Γ in one to three of its cells.", "known_error": "In our tests, mostly on vacancies, H and main-group guests in oxides and nitrides, a site's thermodynamic level in HSE06 moved by 0.05 eV in VASP at the same structures (root mean square), by 0.2 in a cell four times as large, and by 0.2 with 60% more starts, which moved a mean of six sites by 0.1. Most hardly moved, and a few by 1 eV or more. Those starts moved HSE06's vertical levels by 0.4 eV, and formation energies in both HSE06 and r²SCAN by 0.2, apart from two sites in Si₃N₄. Where we compared them, HSE06's gaps of such cells lay from about 1.5 eV under measured ones (SiO₂ and AlN) to about 1 over (Nb₂O₅), so whether a level near an edge is in a real film's gap isn't settled.", "check_against_measurements": "In HSE06, eleven vertical levels in amorphous oxides were 0.9 eV from measured absorption, photoemission and detrapping energies (root mean square), which misses our bar of 0.6, though an absorption also has the attraction that these leave out. The error in a change was 1.2 eV, against 2.1 for predicting none. HSE06's thermodynamic levels in two silicate glasses failed against redox potentials in melts: under 80% of pairs were in order, and changes were worse than predicting none. A melt compensates each charge and these cells don't, and the errors follow the defect's charge, by about 1 eV for each unit.", "definitions": "A level is the Fermi level at which two relaxed charges are equal in energy, whatever barrier lies between them. A vertical level keeps the atoms of its first charge, and has no attraction between electron and hole. Each method's edges are its own highest filled and lowest empty levels of the same cell with nothing added. They can be tail states, and they and the film's own traps can lie on the miscoordinated atoms that a fast quench leaves. U is the level at which a charge gains an electron less that at which it loses one. It is given only at sites where every carrier is on or beside the defect, and the spin on the Sn changes in both steps with no bond between anions made or broken, so its mean needn't be the difference of the mean levels. A carrier counts as spread if under about half of it lies in a sphere of 15 atoms' volume. So small a cell can't hold a shallow, hydrogen-like state. A state with no unpaired electron is spin-restricted. Each method has its own state of each charge, which is the lowest that it found, except that one with a spread carrier has to be 0.7 eV lower to count, and one with a carrier trapped elsewhere 0.5 eV. Charges that weren't tried can be lower, as the film itself can trap further carriers. A bond is any contact within 0.45 Å of the covalent radii's sum that no third atom bridges at over 80°. Formation energies have the Fermi level at the method's own valence edge, and exchange atoms with grey Sn and bcc Ta. They leave out what the glass itself gained, where undoing the defect shows a gain. If the Sn held all the change, its formal valence would be the charge plus 5. An atom's spin or share is that in its Voronoi cell.", "charges_tried": ["0", "−1", "−2", "−3"], "site": "4 of 6", "place_angstrom": [2.96, 10.22, 8.42], "bonds_of_the_Ta_that_was_there_in_r2scan": "O at 1.81, O at 1.90, O at 1.92, O at 1.99, O at 2.00 Å", "the_host_cells_atoms_by_number_of_bonds_in_r2scan": {"O": {"2": 60, "3": 15}, "Ta": {"4": 1, "5": 14, "6": 14, "7": 1}}, "structure_before_relaxing_made_from_the_r2scan_host": {"lattice_angstrom": [[11.385, -0.149, 0.019], [-0.15, 11.592, -0.033], [0.018, -0.032, 11.585]], "positions_angstrom": {"O1": [10.08, 2.67, 7.03], "O2": [6.6, 0.81, 3.03], "O3": [1.36, 6.99, 7.25], "O4": [3.78, 0.42, 7.86], "O5": [0.48, 7.33, 9.8], "O6": [8.26, 4.22, 11.68], "O7": [0.49, 2.14, 9.58], "O8": [6.89, 9.37, 9.47], "O9": [7.6, 3.61, 7.08], "O10": [2.51, 10.36, 0.51], "O11": [4.69, 9.65, 7.81], "O12": [7.02, 8.35, 1.96], "O13": [11.04, 9.82, 5.12], "O14": [7.84, -1.3, 3.63], "O15": [6.18, 9.3, 5.57], "O16": [6.3, 3.47, 1.63], "O17": [4.39, 12.11, 4.33], "O18": [3.3, 6.65, 11.03], "O19": [7.62, 5.57, 5.23], "O20": [2.9, 8.93, 9.8], "O21": [3.16, 3.26, 3.51], "O22": [10.96, 4.2, 2.57], "O23": [5.86, 11.61, 6.14], "O24": [5.0, 9.76, 3.15], "O25": [5.49, 5.91, 6.39], "O26": [0.71, 3.21, 4.6], "O27": [2.99, 5.38, 8.45], "O28": [10.39, 6.23, 0.28], "O29": [1.05, 8.03, 0.74], "O30": [7.23, 1.32, 10.94], "O31": [9.91, 0.61, 10.91], "O32": [1.83, 5.92, 3.08], "O33": [3.13, 7.97, 2.15], "O34": [2.7, 1.44, 5.53], "O35": [10.83, 11.57, 8.2], "O36": [8.93, 3.02, 9.53], "O37": [5.44, 6.15, 1.56], "O38": [9.92, 4.56, 5.12], "O39": [10.57, 9.06, 7.38], "O40": [4.81, 8.71, 12.05], "O41": [4.74, -0.13, -0.85], "O42": [8.76, 2.34, 4.22], "O43": [1.4, 4.73, 10.34], "O44": [5.26, 4.44, 10.68], "O45": [5.44, 7.28, 4.06], "O46": [7.19, 8.03, 7.38], "O47": [10.53, 6.99, 5.65], "O48": [8.61, 5.39, 2.57], "O49": [8.7, 2.24, 1.59], "O50": [7.46, 10.57, 0.38], "O51": [10.63, 3.26, 0.09], "O52": [1.69, 3.47, 1.33], "O53": [5.51, 6.9, 9.08], "O54": [4.97, 2.94, 6.67], "O55": [10.93, 4.89, 8.23], "O56": [8.29, 5.77, 8.56], "O57": [1.56, 8.15, 4.63], "O58": [6.59, 11.63, 8.61], "O59": [1.82, 9.71, 7.11], "O60": [1.99, 11.42, 9.68], "O61": [3.05, 2.33, 10.8], "O62": [9.18, 7.98, 10.01], "O63": [1.12, 0.97, 0.16], "O64": [9.67, 8.7, 1.1], "O65": [7.14, 6.5, 11.04], "O66": [0.72, 9.73, 2.76], "O67": [3.63, 1.03, 1.75], "O68": [6.24, 3.42, 4.28], "O69": [1.26, 0.86, 3.19], "O70": [10.63, 0.6, 5.22], "O71": [8.32, 10.63, 6.8], "O72": [10.82, 6.96, 3.08], "O73": [11.19, 9.85, 10.6], "O74": [8.25, 7.74, 4.51], "O75": [9.77, 11.05, 2.4], "Ta76": [10.14, 10.75, 6.67], "Ta77": [4.39, 1.2, 6.33], "Ta78": [9.17, 4.08, 8.09], "Ta79": [6.02, 10.81, 4.24], "Ta80": [3.07, 0.58, 0.01], "Ta81": [1.41, 4.15, 3.03], "Ta82": [7.3, 2.46, 2.95], "Ta83": [11.18, 10.98, 3.55], "Ta84": [1.27, 3.03, 11.06], "Ta85": [6.26, 4.25, 5.96], "Ta86": [4.24, 5.78, 9.75], "Ta87": [8.92, 2.14, 11.29], "Ta88": [6.42, 4.98, 0.48], "Ta89": [9.8, 4.78, 1.17], "Ta90": [3.02, 1.44, 3.56], "Ta91": [6.43, 11.18, 10.41], "Ta92": [1.08, 5.91, 8.8], "Ta93": [5.16, 7.96, 2.25], "Ta94": [10.33, 2.7, 5.2], "Ta95": [8.29, 9.75, 1.81], "Ta96": [1.19, 7.81, 2.8], "Ta97": [0.49, 8.29, 6.22], "Ta98": [10.72, 8.1, 11.14], "Ta99": [6.54, 9.98, 7.49], "Ta100": [7.51, 7.32, 9.38], "Ta101": [2.94, 8.55, 11.71], "Ta102": [0.22, 0.26, 10.04], "Ta103": [6.63, 7.31, 5.51], "Ta104": [9.4, 6.22, 4.26], "Sn105": [2.96, 10.22, 8.42]}}, "gap_in_hse06_ev": 5.05, "gap_in_r2scan_ev": 3.94, "levels": [{"charges": "0/−1", "above_valence_edge_in_hse06_ev": 1.3, "below_conduction_edge_in_hse06_ev": 3.75, "above_valence_edge_in_r2scan_ev": 0.59, "notes_on_hse06": ["Here a carrier lies mainly on the film's atoms beyond the defect's first neighbours at charge 0, in a trap that the film has anyway or that the defect made."]}, {"charges": "−1/−2", "above_valence_edge_in_hse06_ev": 4.84, "below_conduction_edge_in_hse06_ev": 0.21, "above_valence_edge_in_r2scan_ev": 4.01}, {"charges": "−2/−3", "above_valence_edge_in_hse06_ev": 2.87, "below_conduction_edge_in_hse06_ev": 2.18, "above_valence_edge_in_r2scan_ev": 1.95}, {"charges": "−1/−3", "above_valence_edge_in_hse06_ev": 3.86, "below_conduction_edge_in_hse06_ev": 1.19, "above_valence_edge_in_r2scan_ev": 2.98}], "vertical_levels": [{"from_charge": "−2", "to_charge": "−1", "above_valence_edge_in_hse06_ev": 2.85, "below_conduction_edge_in_hse06_ev": 2.2}, {"from_charge": "−2", "to_charge": "−3", "above_valence_edge_in_hse06_ev": 4.98, "below_conduction_edge_in_hse06_ev": 0.07}, {"from_charge": "−3", "to_charge": "−2", "above_valence_edge_in_hse06_ev": 1.39, "below_conduction_edge_in_hse06_ev": 3.66}], "u_by_charge_in_hse06_ev": {"−2": -1.97}, "states_in_hse06": [{"charge": "0", "unpaired_electrons": 1, "carriers": "some trapped elsewhere in the film", "lowest_of_the_charges_tried_at_fermi_levels": "below 1.30 eV", "formation_energy_in_r2scan_ev": 6.89, "bonds_of_the_added_Sn": "O at 1.96, O at 1.96, O at 1.97, O at 2.00, O at 2.01 Å", "atoms_with_most_spin": [{"atom": "O47", "spin": 0.87, "from_the_added_atom_angstrom": 5.8, "bonds": "Ta at 2.08, Ta at 2.14 Å"}], "other_minima": [{"uncorrected_energy_over_this_in_hse06_ev": 0.22, "unpaired_electrons": 1}, {"uncorrected_energy_over_this_in_hse06_ev": 0.51, "unpaired_electrons": 1, "carriers": "on or beside the defect"}], "unpaired_electrons_tried_in_either_method": [1], "starts": {"HSE06": 4, "r²SCAN": 8}, "largest_force_ev_per_angstrom": 0.031, "relaxed_positions_of_atoms_that_moved_over_0.15_angstrom": {"O3": [1.15, 6.87, 7.12], "O27": [2.97, 5.57, 8.44], "O47": [10.39, 7.04, 5.74], "Ta97": [0.63, 8.45, 6.29]}}, {"charge": "−1", "unpaired_electrons": 0, "lowest_of_the_charges_tried_at_fermi_levels": "above 1.30 eV and below 3.86 eV", "formation_energy_in_r2scan_ev": 7.48, "correction_included_in_hse06_ev": 0.08, "bonds_of_the_added_Sn": "O at 1.94, O at 1.97, O at 1.98, O at 2.02, O at 2.02 Å", "unpaired_electrons_tried_in_either_method": [0], "starts": {"HSE06": 1, "r²SCAN": 10}, "largest_force_ev_per_angstrom": 0.044}, {"charge": "−2", "unpaired_electrons": 1, "carriers": "on or beside the defect", "formation_energy_in_r2scan_ev": 11.49, "correction_included_in_hse06_ev": 0.26, "bonds_of_the_added_Sn": "O at 1.99, O at 2.04, O at 2.09, O at 2.15 Å", "atoms_with_most_spin": [{"atom": "Sn105", "spin": 0.42}, {"atom": "O60", "spin": 0.1, "from_the_added_atom_angstrom": 2.2, "bonds": "Ta at 1.93, Ta at 2.13, Sn at 2.15 Å"}, {"atom": "O20", "spin": 0.1, "from_the_added_atom_angstrom": 2.5, "bonds": "Ta at 1.95, Ta at 2.04 Å"}], "unpaired_electrons_tried_in_either_method": [1], "starts": {"HSE06": 1, "r²SCAN": 13}, "largest_force_ev_per_angstrom": 0.026, "relaxed_positions_of_atoms_that_moved_over_0.15_angstrom": {"O2": [6.42, 0.98, 3.15], "O10": [2.54, 10.2, 0.26], "O11": [4.76, 9.55, 7.59], "O13": [10.9, 9.76, 5.06], "O14": [7.83, -1.11, 3.52], "O15": [6.33, 9.36, 5.5], "O17": [4.23, 11.92, 4.37], "O18": [3.29, 6.35, 11.56], "O19": [7.7, 5.64, 5.37], "O20": [3.26, 8.11, 9.86], "O27": [2.97, 5.53, 8.6], "O37": [5.58, 6.17, 1.65], "O44": [5.22, 4.76, 10.66], "O53": [5.64, 6.97, 9.14], "O59": [1.69, 9.79, 6.86], "O67": [3.53, 0.87, 1.75], "O68": [6.31, 3.62, 4.26], "Ta86": [4.1, 6.24, 9.88], "Ta101": [2.98, 8.33, 11.78]}}, {"charge": "−3", "unpaired_electrons": 0, "carriers": "on or beside the defect", "lowest_of_the_charges_tried_at_fermi_levels": "above 3.86 eV", "formation_energy_in_r2scan_ev": 13.44, "correction_included_in_hse06_ev": 0.5, "bonds_of_the_added_Sn": "O at 2.10, O at 2.13, O at 2.25, O at 2.29, Ta at 3.38 Å", "unpaired_electrons_tried_in_either_method": [0, 2], "starts": {"HSE06": 1, "r²SCAN": 32}, "largest_force_ev_per_angstrom": 0.04, "relaxed_positions_of_atoms_that_moved_over_0.15_angstrom": {"O2": [6.07, 1.03, 3.38], "O3": [1.37, 7.14, 7.3], "O4": [3.41, 0.52, 7.5], "O6": [8.44, 4.14, 11.95], "O10": [2.45, 10.33, 0.66], "O13": [9.61, 10.01, 4.83], "O14": [7.59, -0.97, 3.31], "O17": [3.92, 11.54, 4.56], "O21": [2.41, 2.87, 2.73], "O22": [10.67, 3.39, 3.06], "O26": [0.79, 3.37, 4.95], "O30": [7.19, 1.35, 10.74], "O32": [2.1, 5.73, 3.52], "O33": [3.13, 7.76, 2.17], "O34": [3.31, 2.2, 5.04], "O35": [10.96, 11.43, 8.23], "O37": [5.65, 6.15, 1.53], "O38": [9.88, 4.63, 5.4], "O39": [10.55, 8.91, 7.23], "O42": [8.56, 2.41, 4.28], "O43": [1.37, 4.59, 10.22], "O47": [10.78, 7.13, 5.19], "O48": [8.74, 5.25, 2.66], "O49": [8.32, 1.83, 1.59], "O51": [10.55, 3.05, 0.27], "O52": [0.87, 4.42, 1.27], "O54": [5.11, 2.91, 6.86], "O56": [8.41, 5.86, 8.45], "O57": [1.9, 8.07, 4.63], "O58": [6.32, 11.68, 8.54], "O59": [0.59, 10.26, 5.55], "O60": [2.01, 11.5, 9.81], "O61": [2.98, 2.43, 11.25], "O65": [7.32, 6.41, 10.95], "O66": [0.27, 9.12, 3.04], "O67": [3.73, 0.81, 1.79], "O68": [6.12, 3.58, 4.31], "O69": [1.32, 0.34, 3.44], "O71": [8.36, 10.69, 7.13], "O72": [11.09, 6.01, 2.9], "O75": [9.85, 10.94, 2.3], "Ta79": [5.83, 10.79, 4.21], "Ta81": [1.17, 4.14, 3.24], "Ta82": [7.14, 2.46, 3.02], "Ta83": [11.02, 10.57, 3.74], "Ta84": [1.18, 3.05, 11.25], "Ta88": [6.61, 4.98, 0.47], "Ta89": [10.18, 4.72, 1.37], "Ta90": [2.95, 1.15, 3.46], "Ta94": [10.34, 2.62, 5.06], "Ta95": [8.3, 9.88, 1.72], "Ta96": [1.4, 7.47, 2.92], "Ta97": [0.6, 8.34, 6.07], "Ta104": [9.39, 6.04, 4.29], "Sn105": [2.63, 10.06, 8.14]}}]}